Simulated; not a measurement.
{"formula": "Sc2ZrTiO", "space_group": "P4/mmm", "property": "altermagnetism and spin splitting", "method": {"name": "r²SCAN", "program": "dft", "known_error": "Its classing of a given order agreed with a second analysis for all 137 antiferromagnets in our tests, so it is as sure as the calculated order and structure."}, "notes": ["These values belong to the calculated collinear order, which may well not be the real one, and another order would have others.", "The remaining notes are on the crystal's structure and ground state.", "r²SCAN can give a metal moments that are too large, or that the real one lacks, and can choose the wrong order."], "values": {"is_altermagnet": false, "largest_spin_moment_within_a_sphere_μB": 1.07}, "structure": {"cell": {"a": 4.366, "c": 4.632}, "sites": [["Sc", "2e", 0, 0.5, 0.5], ["Zr", "1a", 0, 0, 0], ["Ti", "1c", 0.5, 0.5, 0], ["O", "1b", 0, 0, 0.5]], "relaxed_in": "r²SCAN", "starting_structure": "a calculated one from the Alexandria database"}, "ground_state": {"method": "r²SCAN", "program": "dft", "energy_above_hull_meV_per_atom": 73, "magnetic_order": "antiferromagnetic"}, "notes_on_the_results": {"notes": ["In the calculated order, spins are parallel out to 4.37 Å, and opposed in all of the Ti–Ti pairs at 4.63 Å and in none at 6.17 Å. The real crystal's pattern can be another.", "It isn't an altermagnet, since a translation takes one spin's atoms to the other's, which makes the two spins' bands the same at every k-point. None of the orders that were searched is one."]}}